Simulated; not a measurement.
{"formula": "Ca3La2Sn4", "space_group": "P2_1/c", "property": "electric field gradients and quadrupole couplings", "method": {"name": "r²SCAN", "program": "dft", "known_error": "In our tests on 74 crystals, 83 quadrupole couplings of various elements lay typically 10% from the measured ones, and within 25% four times in five, though small ones can be far off."}, "notes": ["The gradients are for atoms at rest. Vzz is the tensor's principal value of largest size. A coupling is the size of eQVzz/h, for the isotope's tabulated quadrupole moment Q (Stone, IAEA, INDC(NDS)-0833, 2021). A site's number counts its element's sites in the structure's order.", "Spin–orbit coupling is left out, which can move the gradients at and beside Sn. In our tests it moved some heavy elements' by next to nothing, and Bi's in Bi₂Se₃ by over half."], "caution": "The crystal's structure or ground state is in some doubt; see the notes after the results.", "values": {"sites": {"Ca1": {"Vzz_1e21_V_per_m2": -1.58, "asymmetry": 0.38, "isotope": "43Ca", "quadrupole_coupling_size_MHz": 1.56, "highest_NQR_line_MHz": 0.329}, "Ca2": {"Vzz_1e21_V_per_m2": -0.73, "asymmetry": 0.79, "isotope": "43Ca", "quadrupole_coupling_size_MHz": 0.723, "highest_NQR_line_MHz": 0.145}, "La": {"Vzz_1e21_V_per_m2": 6.42, "asymmetry": 0.78, "Vzz_axis": "towards a neighbouring Sn", "isotope": "139La", "quadrupole_coupling_size_MHz": 32.0, "highest_NQR_line_MHz": 6.4}, "Sn1": {"Vzz_1e21_V_per_m2": 18.6, "asymmetry": 0.17}, "Sn2": {"Vzz_1e21_V_per_m2": 19.6, "asymmetry": 0.44}}}, "structure": {"cell": {"a": 8.536, "b": 8.585, "c": 8.03, "beta": 106.68}, "sites": [["Ca", "2a", 0, 0, 0], ["Ca", "4e", 0.2542, 0.1742, 0.7499], ["La", "4e", 0.3051, 0.6866, 0.9259], ["Sn", "4e", 0.0112, 0.6233, 0.127], ["Sn", "4e", 0.4222, 0.0316, 0.1407]], "relaxed_in": "r²SCAN", "starting_structure": "a guess, made by putting other elements into another crystal's structure, and relaxing or resizing it with learned potentials"}, "ground_state": {"method": "r²SCAN", "program": "dft", "energy_above_hull_meV_per_atom": 0, "magnetic_order": "none"}, "notes_on_the_results": {"notes": ["The remaining notes are on the crystal's structure and ground state.", "In r²SCAN, a gap as narrow as this crystal's is often half the real one, or less."]}, "run_times": {"this_property": ["r²SCAN single point with electric field gradients (18 atoms, 72 k-points): 16 s on 16 vCPUs (AMD EPYC)."]}}